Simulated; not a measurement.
{"material": "amorphous Al₅₂Si₄₈ oxide", "family": "silicate glasses and oxynitrides", "design": {"base": "Al", "second": "Si", "second_percent": 48, "third": null, "third_percent": 0, "fourth": null, "fourth_percent": 0, "nitrogen": 0}, "nominal_atomic_percent": {"Al": 18.98, "O": 63.5, "Si": 17.52}, "method": "The learned potential PET-MAD-S 1.6 cooled 6 melts of about 100 atoms (starting temperature 3800 to 4300 K) at 84 to 94 K/ps, with its pressure corrected to DFT's, to 45% of their starting temperature, and then to 300 K in a few ps. r²SCAN+rVV10 then relaxed each glass's atoms and volume at 0 K. Springs kept the hot anions from pairing. So fast a quench leaves more disorder than a real glass has, and the composition may really crystallise or unmix. VASP then calculated the cells in r²SCAN+rVV10 at one k-point, without spin. A cell counts as relaxed if no force is over 0.15 eV/Å. A learned potential proposes how the ions follow a strain or a field, and directions in which it slides are pinned. That can leave one cell's modulus a fifth too high. The moduli are Voigt's averages, an upper bound. Neighbours are counted within 1.32 times the cation's usual distance to its three nearest anions, and their means are over the cations. The mean bond length averages each kind of bond's median. The formation energy is from the elements' crystals and molecules, whose runs had their own cutoff and k-meshes, with no correction. The electrons' responses are plain r²SCAN's. The spectrum is of independent electrons on a finer mesh, with the empty bands raised by HSE06's shift. Tauc's line is fitted where α is 30,000 to 200,000 per cm, and no gap is given where it ends well below the cells' lowest transitions. The index is at 633 nm, from ε∞ in a finite field, with that spectrum's dispersion.", "check_against_measurements": {"summary": "Against measurements on dense films and bulk glasses of oxides and oxynitrides, this method's mean error, and its root-mean-square error in a change, were: density 1% low and 5% (45 cases); Young's modulus 18% low and 21% (29 cases); index 1% high and 3% (34 cases); dielectric constant κ 3% low and 37% (76 cases); Tauc gap 13% low and 23% (31 cases, and 1 with no value). Over amorphous materials of all sorts, they were 1% high and 2% for 50 bond lengths, and 1% high and 13% for 53 coordination numbers. No formation energy or thermal conductivity was compared.", "properties": {"density": {"bar": "met", "least_change_taken_as_resolved": "12%"}, "Young's modulus": {"bar": "missed, with an error in a change of 21% (23% among films), against a bar of 11% and 64% for predicting no change", "least_change_taken_as_resolved": "26%"}, "refractive index": {"bar": "missed, with an error in a change of 4.1% among films, against a bar of 3.5% and 19% for predicting no change", "least_change_taken_as_resolved": "7%"}, "dielectric constant κ": {"bar": "missed, with an error in a change of 37% (45% among films), against a bar of 15% and 90% for predicting no change", "least_change_taken_as_resolved": "45%"}, "Tauc gap": {"bar": "missed, with an error in a change of 23%, against a bar of 9% and 39% for predicting no change", "least_change_taken_as_resolved": "26%"}, "mean bond length": {"bar": "missed, with an error in a change of 2.7% among films, against a bar of 2% and 22% for predicting no change", "least_change_taken_as_resolved": "4%"}, "mean coordination number": {"bar": "missed, with an error in a change of 13% (15% among films), against a bar of 10% and 69% for predicting no change", "least_change_taken_as_resolved": "17%"}}}, "density_g_per_cm3": {"mean": 2.641, "standard_error": 0.053, "cells": 6}, "youngs_modulus_gpa": {"mean": 93.564, "standard_error": 4.544, "cells": 6}, "refractive_index": {"mean": 1.569, "standard_error": 0.016, "cells": 4}, "static_dielectric_constant": {"mean": 5.965, "standard_error": 0.252, "cells": 4}, "tauc_gap_ev": {"mean": 6.212, "standard_error": 0.056, "cells": 4}, "mean_coordination": {"mean": 4.183, "standard_error": 0.023, "cells": 6}, "mean_bond_length_angstrom": {"mean": 1.717, "standard_error": 0.002, "cells": 6}, "formation_energy_ev_per_atom": {"mean": -3.045, "standard_error": 0.002, "cells": 6}, "reuss_lower_bound_on_youngs_modulus_gpa": 82.576, "neighbours": {"Al": {"O": {"number": 4.333, "median_distance_angstrom": 1.799}}, "O": {"Al": {"number": 1.297, "median_distance_angstrom": 1.799}, "Si": {"number": 1.108, "median_distance_angstrom": 1.622}}, "Si": {"O": {"number": 4.019, "median_distance_angstrom": 1.622}}}, "spectrum": {"note": "Near and below the gap it includes the defect states that so fast a quench leaves.", "photon_energy_ev": [5.2, 5.7, 6.2, 6.7, 7.2, 7.7, 8.2, 8.7, 9.2], "epsilon_2": [0.0, 0.0, 0.017, 0.063, 0.159, 0.261, 0.416, 0.633, 0.805]}, "notes_on_the_results": {"remarks": ["HSE06's highest filled and lowest empty levels at Γ, which may be a defect's, lie 5.96, 5.87, 5.95, 5.86 eV apart in the cells. It puts the six levels on each side of the gap 1.16 eV further apart, on average, than r²SCAN does.", "Tauc's line is fitted to the cells' mean r²SCAN spectrum of independent electrons, raised by that much, where α is 30,000 to 200,000 cm⁻¹. α first reaches 10,000 cm⁻¹ at 6.65 eV and 100,000 cm⁻¹ at 8.25 eV.", "The cells' own indices are 1.597, 1.565, 1.591, 1.524, and those cells' mean density is 2.663 g/cm³."]}, "run_times": ["melt and quench on the learned potential PET-MAD-S 1.6 (with VASP's single points, to correct its pressure), 6 runs (96 to 104 atoms): 4,679 to 5,391 s each on 4 vCPUs (AMD EPYC).", "r²SCAN+rVV10 relaxation in VASP, 6 runs (96 to 104 atoms): 183 to 563 s each on 16 vCPUs (AMD EPYC).", "r²SCAN response to a field in VASP, 4 runs (96 to 104 atoms): 742 to 1,303 s each on 16 vCPUs (AMD EPYC).", "r²SCAN+rVV10 force constants in VASP, 4 runs (96 to 104 atoms): 412 to 605 s each on 16 vCPUs (AMD EPYC, Intel Xeon).", "r²SCAN+rVV10 elastic constants in VASP, 6 runs (96 to 104 atoms): 475 to 1,056 s each on 16 vCPUs (AMD EPYC, Intel Xeon).", "HSE06 levels in VASP, 4 runs (96 to 104 atoms): 97 to 135 s each on 16 vCPUs (AMD EPYC).", "r²SCAN optical spectrum in VASP, 4 runs (96 to 104 atoms): 302 to 648 s each on 16 vCPUs (AMD EPYC, Intel Xeon).", "r²SCAN response to a field in VASP (again, by damped steps, as the Born charges had missed their sum rule) (104 atoms): 1,266 s on 16 vCPUs (Intel Xeon)."]}